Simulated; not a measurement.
{"formula": "Ta6NbMo2", "space_group": "C2/m", "property": "relaxed structure and formation energy", "method": {"name": "r²SCAN", "program": "dft", "known_error": "On alloys and other crystals with few anions or none in our tests, it missed measured formation enthalpies by 0.05 eV per atom and volumes by 1.5% on average. Its competing phases and elements may have used any of our builds. Put on one zero, their energies agreed within 0.13 meV per atom in nine of ten, but about one magnetic run in fifty ended in another state."}, "notes": ["A learned potential took the relaxation's first steps, and DFT finished it. No distortion of lower symmetry was looked for, except any that an order of spins or orbitals brings, so the crystal may be unstable against one.", "The values with spin–orbit coupling rest on a further run, with no atom moved. All the others leave it out.", "The hull is built from a list of measured and predicted phases of these elements, in the same method. Most of those were relaxed by a learned potential and then loosely by DFT, which in a few left the potential's cell as it was.", "In our tests the cohesive energies of 22 transition metals missed by 0.4 eV per atom on average, and a compound carries its elements' errors in proportion.", "The states at the Fermi level are averaged over about 0.1 eV.", "A label such as Ta1 counts that element's sites, in the structure's order.", "The formation energy is relative to bcc Ta, bcc Nb and bcc Mo.", "Our list of phases has no other structure of this formula, so none was compared."], "values": {"formation_energy_eV_per_atom": -0.094, "energy_above_hull_meV_per_atom": 17, "cohesive_energy_eV_per_atom": 7.36, "band_gap_eV": 0.0, "states_at_fermi_level_per_eV_per_atom": 0.97, "unenhanced_sommerfeld_coefficient_mJ_per_K2_per_mol_of_atoms": 2.28, "density_g_per_cm3": 14.47, "volume_Å3_per_atom": 17.47, "magnetic_order": "none", "formation_energy_with_spin_orbit_eV_per_atom": -0.099, "band_gap_with_spin_orbit_eV": 0.0, "states_at_fermi_level_with_spin_orbit_per_eV_per_atom": 0.97, "dimensions_of_bonding": 3, "is_polar": false, "nearest_neighbours_Å": {"Ta–Mo": 2.75, "Nb–Mo": 2.83}, "neighbours": {"Ta1": "3 Mo (2 at 2.76 and 1 at 3.37 Å), 10 Ta at 2.87 to 3.38 Å and 1 Nb at 3.24 Å", "Ta2": "4 Mo (2 at 2.75, 1 at 3.33 and 1 at 3.34 Å), 7 Ta at 2.86 to 3.24 Å and 3 Nb (2 at 2.90 and 1 at 3.23 Å)", "Ta3": "3 Mo (2 at 2.78 and 1 at 3.39 Å) and 11 Ta at 2.88 to 3.35 Å", "Nb": "4 Mo at 2.83 Å, 8 Ta (4 at 2.90, 2 at 3.23 and 2 at 3.24 Å) and 2 Nb at 3.24 Å", "Mo": "10 Ta (6 at 2.75 to 2.78 and 4 at 3.33 to 3.39 Å), 2 Nb at 2.83 Å and 2 Mo at 3.24 Å"}, "lowest_mixture_of_other_formulas": [{"formula": "Ta5Mo2", "space_group": "C2/m", "share_of_atoms": 0.778, "formation_energy_eV_per_atom": -0.141, "structure_is_from": "Alexandria"}, {"formula": "Ta2Nb3", "space_group": "C2/m", "share_of_atoms": 0.185, "formation_energy_eV_per_atom": -0.005, "structure_is_by_analogy": true}, {"formula": "Ta", "space_group": "P-42_1m", "share_of_atoms": 0.037, "formation_energy_eV_per_atom": -0.01, "lies_below_the_elements_reference": true, "structure_is_from": "the Materials Project"}], "energy_above_that_mixture_meV_per_atom": 17}, "structure": {"cell": {"a": 10.351, "b": 3.243, "c": 9.862, "beta": 108.24}, "sites": [["Ta", "4i", 0.01, 0, 0.3321], ["Ta", "4i", 0.328, 0, 0.1159], ["Ta", "4i", 0.33, 0, 0.4347], ["Nb", "2a", 0, 0, 0], ["Mo", "4i", 0.333, 0, 0.7792]], "relaxed_in": "r²SCAN", "before_relaxation": {"source": "a calculated one from the Alexandria database", "space_group": "C2/m", "cell": {"a": 10.38, "b": 3.255, "c": 9.897, "beta": 108.03}, "sites": [["Ta", "4i", 0.0092, 0, 0.3324], ["Ta", "4i", 0.3285, 0, 0.1154], ["Ta", "4i", 0.3303, 0, 0.4355], ["Nb", "2a", 0, 0, 0], ["Mo", "4i", 0.3325, 0, 0.7789]]}}, "notes_on_the_results": {"notes": ["The relaxed crystal is itself among the listed phases, one from Alexandria.", "No lower state came from starting with parallel or opposed spins."]}, "run_times": {"relaxation_and_ground_state": ["The learned potential PET-MAD, first guess at the structure, which DFT may not use (9 atoms): 10 s on 4 vCPUs (AMD EPYC).", "r²SCAN single point, 2 runs (9 atoms): 12 s (225 k-points, light settings) and 13 s (80 k-points, spin-polarised) on 4 vCPUs (AMD EPYC).", "r²SCAN single point, 19 runs (9 atoms): from 8 s to 12 s (both of those: 225 k-points, spin-polarised, light settings) on 16 vCPUs (AMD EPYC), summing to 3.0 min.", "r²SCAN relaxation, 2 runs (9 atoms): 13 s (240 k-points, 7 steps) and 21 s (576 k-points, 5 steps) on 16 vCPUs (AMD EPYC).", "r²SCAN single point with band energies (9 atoms, 288 k-points, bands at 390 k-points): 19 s on 16 vCPUs (AMD EPYC).", "r²SCAN single point with density of states (9 atoms, 135 k-points, 1,080-point k-mesh for the density of states): 16 s on 16 vCPUs (AMD EPYC).", "r²SCAN+SOC single point with density of states (9 atoms, 135 k-points, 1,080-point k-mesh for the density of states): 40 s on 16 vCPUs (AMD EPYC).", "Together these used 80 vCPU-minutes."]}}